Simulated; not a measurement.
{"formula": "C14H19NO2", "space_group": "P2_1", "property": "electric field gradients and quadrupole couplings", "method": {"name": "r²SCAN+rVV10", "program": "dft", "known_error": "In our tests on 74 crystals, 83 quadrupole couplings of various elements lay typically 10% from the measured ones, and within 25% four times in five, though small ones can be far off."}, "notes": ["The gradients are for atoms at rest. Vzz is the tensor's principal value of largest size. A coupling is the size of eQVzz/h, for the isotope's tabulated quadrupole moment Q (Stone, IAEA, INDC(NDS)-0833, 2021). A site's number counts its element's sites in the structure's order.", "Our tests had no ²H, and no ¹⁴N in a molecule. Where water or a CH₃, NH₃ or NH₄ group turns, a measured coupling is an average, and can be far smaller.", "The remaining notes are on the crystal's structure and ground state.", "In a crystal of molecules, the gap in r²SCAN+rVV10 was typically 35 to 45% narrower than by G₀W₀ in our tests."], "caution": "Some of these results are doubtful; see the notes after them.", "structure": {"cell": {"a": 6.187, "b": 11.095, "c": 8.376, "beta": 89.7}, "sites": [["C", "2a", 0.0443, 0, 0.1249], ["C", "2a", 0.0461, 0.8476, 0.3561], ["C", "2a", 0.027, 0.3091, 0.3037], ["C", "2a", 0.0614, 0.9304, 0.6369], ["C", "2a", 0.0894, 0.4283, 0.7538], ["C", "2a", 0.1243, 0.5199, 0.3681], ["C", "2a", 0.1835, 0.9089, 0.4819], ["C", "2a", 0.1739, 0.2511, 0.4244], ["C", "2a", 0.226, 0.3288, 0.8379], ["C", "2a", 0.2327, 0.5146, 0.6658], ["C", "2a", 0.2461, 0.5504, 0.5125], ["C", "2a", 0.2825, 0.2412, 0.7024], ["C", "2a", 0.4224, 0.3694, 0.9318], ["C", "2a", 0.4637, 0.764, 0.9873], ["H", "2a", 0.0599, 0.5534, 0.9527], ["H", "2a", 0.1087, 0.7482, 0.7185], ["H", "2a", 0.1184, 0.3189, 0.1929], ["H", "2a", 0.1354, 0.9382, 0.0486], ["H", "2a", 0.1574, 0.0606, 0.1843], ["H", "2a", 0.1518, 0.7934, 0.2785], ["H", "2a", 0.1129, 0.2834, 0.9197], ["H", "2a", 0.1719, 0.9649, 0.7277], ["H", "2a", 0.2485, 0.993, 0.4333], ["H", "2a", 0.2793, 0.1471, 0.7407], ["H", "2a", 0.3222, 0.8516, 0.5102], ["H", "2a", 0.3478, 0.5598, 0.7436], ["H", "2a", 0.326, 0.7957, 0.9177], ["H", "2a", 0.3717, 0.6162, 0.4871], ["H", "2a", 0.3738, 0.4366, 0.021], ["H", "2a", 0.4026, 0.6988, 0.0743], ["H", "2a", 0.443, 0.2591, 0.6526], ["H", "2a", 0.4287, 0.2174, 0.0962], ["H", "2a", 0.4647, 0.9144, 0.1497], ["O", "2a", 0.1798, 0.5677, 0.242], ["O", "2a", 0.3367, 0.1943, 0.3835], ["N", "2a", 0.1204, 0.2655, 0.5795]], "relaxed_in": "r²SCAN+rVV10", "starting_structure": "a measured one from the Crystallography Open Database"}, "values": {"sites": {"C1": {"Vzz_1e21_V_per_m2": 1.09, "asymmetry": 0.29}, "C2": {"Vzz_1e21_V_per_m2": 3.03, "asymmetry": 0.19}, "C3": {"Vzz_1e21_V_per_m2": -0.89, "asymmetry": 0.64}, "C4": {"Vzz_1e21_V_per_m2": -0.61, "asymmetry": 0.54}, "C5": {"Vzz_1e21_V_per_m2": -0.3, "asymmetry": 0.97}, "C6": {"Vzz_1e21_V_per_m2": 4.97, "asymmetry": 0.16}, "C7": {"Vzz_1e21_V_per_m2": -0.91, "asymmetry": 0.77}, "C8": {"Vzz_1e21_V_per_m2": 3.41, "asymmetry": 0.51}, "C9": {"Vzz_1e21_V_per_m2": 0.77, "asymmetry": 0.74}, "C10": {"Vzz_1e21_V_per_m2": 4.19, "asymmetry": 0.24}, "C11": {"Vzz_1e21_V_per_m2": 2.48, "asymmetry": 0.55}, "C12": {"Vzz_1e21_V_per_m2": 2.97, "asymmetry": 0.13}, "C13": {"Vzz_1e21_V_per_m2": -0.58, "asymmetry": 0.89}, "C14": {"Vzz_1e21_V_per_m2": 0.71, "asymmetry": 0.77}, "H1": {"Vzz_1e21_V_per_m2": 2.74, "asymmetry": 0.04, "isotope": "2H", "quadrupole_coupling_size_MHz": 0.189, "highest_NQR_line_MHz": 0.144}, "H2": {"Vzz_1e21_V_per_m2": 2.71, "asymmetry": 0.02, "isotope": "2H", "quadrupole_coupling_size_MHz": 0.187, "highest_NQR_line_MHz": 0.141}, "H3": {"Vzz_1e21_V_per_m2": 2.78, "asymmetry": 0.02, "isotope": "2H", "quadrupole_coupling_size_MHz": 0.192, "highest_NQR_line_MHz": 0.145}, "H4": {"Vzz_1e21_V_per_m2": 2.81, "asymmetry": 0.03, "isotope": "2H", "quadrupole_coupling_size_MHz": 0.194, "highest_NQR_line_MHz": 0.147}, "H5": {"Vzz_1e21_V_per_m2": 2.7, "asymmetry": 0.03, "isotope": "2H", "quadrupole_coupling_size_MHz": 0.187, "highest_NQR_line_MHz": 0.141}, "H6": {"Vzz_1e21_V_per_m2": 2.54, "asymmetry": 0.02, "isotope": "2H", "quadrupole_coupling_size_MHz": 0.175, "highest_NQR_line_MHz": 0.132}, "H7": {"Vzz_1e21_V_per_m2": 2.63, "asymmetry": 0.01, "isotope": "2H", "quadrupole_coupling_size_MHz": 0.181, "highest_NQR_line_MHz": 0.137}, "H8": {"Vzz_1e21_V_per_m2": 2.71, "asymmetry": 0.01, "isotope": "2H", "quadrupole_coupling_size_MHz": 0.187, "highest_NQR_line_MHz": 0.141}, "H9": {"Vzz_1e21_V_per_m2": 2.62, "asymmetry": 0.03, "isotope": "2H", "quadrupole_coupling_size_MHz": 0.181, "highest_NQR_line_MHz": 0.137}, "H10": {"Vzz_1e21_V_per_m2": 2.76, "asymmetry": 0.05, "isotope": "2H", "quadrupole_coupling_size_MHz": 0.191, "highest_NQR_line_MHz": 0.146}, "H11": {"Vzz_1e21_V_per_m2": 2.68, "asymmetry": 0.04, "isotope": "2H", "quadrupole_coupling_size_MHz": 0.185, "highest_NQR_line_MHz": 0.141}, "H12": {"Vzz_1e21_V_per_m2": 2.73, "asymmetry": 0.03, "isotope": "2H", "quadrupole_coupling_size_MHz": 0.188, "highest_NQR_line_MHz": 0.143}, "H13": {"Vzz_1e21_V_per_m2": 2.85, "asymmetry": 0.03, "isotope": "2H", "quadrupole_coupling_size_MHz": 0.197, "highest_NQR_line_MHz": 0.149}, "H14": {"Vzz_1e21_V_per_m2": 2.73, "asymmetry": 0.06, "isotope": "2H", "quadrupole_coupling_size_MHz": 0.189, "highest_NQR_line_MHz": 0.144}, "H15": {"Vzz_1e21_V_per_m2": 2.66, "asymmetry": 0.02, "isotope": "2H", "quadrupole_coupling_size_MHz": 0.184, "highest_NQR_line_MHz": 0.139}, "H16": {"Vzz_1e21_V_per_m2": 2.7, "asymmetry": 0.03, "isotope": "2H", "quadrupole_coupling_size_MHz": 0.187, "highest_NQR_line_MHz": 0.141}, "H17": {"Vzz_1e21_V_per_m2": 2.71, "asymmetry": 0.05, "isotope": "2H", "quadrupole_coupling_size_MHz": 0.187, "highest_NQR_line_MHz": 0.143}, "H18": {"Vzz_1e21_V_per_m2": 2.73, "asymmetry": 0.05, "isotope": "2H", "quadrupole_coupling_size_MHz": 0.189, "highest_NQR_line_MHz": 0.144}, "H19": {"Vzz_1e21_V_per_m2": 2.74, "asymmetry": 0.03, "isotope": "2H", "quadrupole_coupling_size_MHz": 0.189, "highest_NQR_line_MHz": 0.143}, "O1": {"Vzz_1e21_V_per_m2": -18.4, "asymmetry": 0.26, "isotope": "17O", "quadrupole_coupling_size_MHz": 11.4, "highest_NQR_line_MHz": 3.37}, "O2": {"Vzz_1e21_V_per_m2": -15.0, "asymmetry": 0.26, "isotope": "17O", "quadrupole_coupling_size_MHz": 9.27, "highest_NQR_line_MHz": 2.74}, "N": {"Vzz_1e21_V_per_m2": -8.24, "asymmetry": 0.11, "Vzz_axis": "at 82° to its shortest bond (to C)", "isotope": "14N", "quadrupole_coupling_size_MHz": 4.07, "highest_NQR_line_MHz": 3.16}}}, "ground_state": {"method": "r²SCAN+rVV10", "program": "dft", "energy_above_hull_meV_per_atom": 138, "magnetic_order": "none"}, "notes_on_the_results": {"notes": ["Among the atoms of N, Vzz lies along 2 different directions.", "By Löwdin's projections, N's p orbital along the axis of Vzz holds 1.58 electrons, and the two across it 1.18 each on average. These counts move charge from anions to cations, so they compare only between sites with like neighbours, and to about 0.03 electron. In our tests such counts followed large changes of a gradient, but not always those of about 10%.", "Where the asymmetry is near 1, Vzz's sign and axis say little.", "The remaining notes are on the crystal's structure and ground state.", "Its volume ends 8% smaller than in the measured structure from which it began. The calculation leaves out thermal and zero-point expansion."]}, "run_times": {"this_property": ["r²SCAN+rVV10 single point with electric field gradients (72 atoms, 72 k-points): 29 s on 16 vCPUs (Intel Xeon).", "r²SCAN+rVV10 single point (72 atoms, 72 k-points): 47 s on 16 vCPUs (Intel Xeon).", "Together these used 20 vCPU-minutes."]}}